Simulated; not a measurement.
{"formula": "Ba3Mg2Zn4", "space_group": "C2/m", "property": "optical response and colour of a metal", "method": {"name": "r²SCAN", "program": "dft", "known_error": "In our tests on 21 metals, its reflectance near 633 nm missed the measured one by 4 percentage points in the median, but by 19 to 28 in copper, TiN and AuAl₂, and in an earlier test by 38 in VN."}, "notes": ["The spectrum is that of independent particles, without local fields or spin–orbit coupling. The free electrons' damping isn't calculated, but taken as 0.1 eV. The transitions between bands are smeared by 0.1 eV, and their lifetimes, which would smooth peaks and dips, are left out.", "A reflectance is a flat surface's at normal incidence, and the colour is that of its mirror reflection in daylight. They and ε are means over polarisations. The film is free-standing and has that mean ε, and the sunlight is AM1.5G. The sphere is far smaller than the wavelength, and a value for a range is a mean over photon energy. The dip is the lowest clear local minimum from 390 to 750 nm, and its place is only rough.", "The lowest plasmon is taken as the first energy at which ε₁ rises through zero with an ε₂ under 2, or under 5 if that zero is sharp. The strongest peak of energy loss can lie far higher. Over 8 eV ε₁ often grazes zero, so the plasmon can be many eV wide, and another zero could have counted. Its energy hasn't been tested against measurement."], "structure": {"cell": {"a": 12.241, "b": 4.649, "c": 9.946, "beta": 100.25}, "sites": [["Ba", "2a", 0, 0, 0], ["Ba", "4i", 0.3884, 0, 0.6115], ["Mg", "4i", 0.3084, 0, 0.2109], ["Zn", "4i", 0.1128, 0, 0.673], ["Zn", "4i", 0.2611, 0, 0.9271]], "relaxed_in": "r²SCAN", "starting_structure": "a calculated one from the Alexandria database"}, "values": {"unscreened_plasma_energy_of_free_electrons_eV": 3.03, "least_unscreened_plasma_energy_over_polarisations_eV": 1.72, "polarisation_of_plasmon_and_onset": "in the direction in which the crystal conducts best", "lowest_plasmon_eV": 9.11, "interband_onset_eV": null, "reflectance_percent": {"450 nm": 51, "550 nm": 50, "633 nm": 63, "650 nm": 64}, "permittivity_at_633_nm": {"ε1": -6.2, "ε2": 7.9}, "dip_in_reflectance": {"wavelength_nm": 520, "reflectance_percent": 47}, "interband_ε2": {"0.5 eV": 76, "0.75 eV": 56, "1 eV": 35, "1.25 eV": 21, "1.5 eV": 13, "2 eV": 7.6, "3 eV": 7.4, "5 eV": 2.9}, "plasmonic_quality_−ε1/ε2_at_633_nm": 0.78, "colour_CIELAB": {"L*": 78, "a*": 9, "b*": 3, "C*": 9}, "sunlight_absorbed_by_an_opaque_piece_percent": 37, "daylight_through_a_10_nm_film_percent": 45, "width_of_hyperbolic_range_eV": 0.0, "absorption_of_a_small_sphere_in_water_um2_per_um3": {"400 to 700 nm": 28, "700 to 1350 nm": 5.6}, "mean_interband_ε2_from_800_to_2500_nm": 38}, "ground_state": {"method": "r²SCAN", "program": "dft", "energy_above_hull_meV_per_atom": 28, "magnetic_order": "none"}, "notes_on_the_results": {"notes": ["The free electrons' plasma energy is 3.03 eV (3.8 along b, 3.2 at 26° from c and 1.7 at 15° from a). The plasmon is given for light polarised in the direction in which the crystal conducts best. With the transitions between bands, the lowest plasmon lies at 9.11 eV, where that polarisation's ε₁ rises through zero and ε₂, with the free electrons' part, is 0.47.", "Up to 8 eV, the mean ε₂ of the transitions between bands has a local peak of 9.7 at 2.6 eV. For light polarised in the direction in which the crystal conducts best, the ε₂ of the transitions between bands is already over 1 at 0.3 eV, the lowest energy that is looked at, so no onset is given. A clear window, in which it stays under 1 just above the plasmon, is looked for only where the plasmon lies under 5 eV.", "At 633 nm, by axis, ε is −11 + 6.0i at 38° from c, −9.7 + 6.7i along b and 1.7 + 11i at 28° from a. Depending on the polarisation, the reflectance runs from 41 to 76%, a contrast of 35 points.", "The absorption of a small sphere of it in water has no strong, clear peak between 0.5 and 5 eV, but rises to 161 μm² per μm³ by 5 eV. The sphere's plasmon needs ε₁ near −3.5 and a small ε₂.", "From 1.37 eV to 2.52 eV, ε₁ is negative for one polarisation and positive for another, and that is the widest of several such stretches. But to count as hyperbolic it has to be larger in size than ε₂ in both, and no such range is 0.05 eV wide. Within that stretch it comes nearest at 2.28 eV, where ε is −4.4 + 5.3i at 45° from c and 2.4 + 11i at 35° from a."]}, "run_times": {"this_property": ["r²SCAN single point with independent-particle optics (9 atoms, 240 k-points, 140 bands, k·p interpolation between the k-points): 48 s on 16 vCPUs (AMD EPYC)."]}}